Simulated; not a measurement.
{"material": "amorphous CaSiO₃ on GaN", "family": "amorphous insulators on GaN and silicon carbide", "design": {"channel": "GaN", "host": "Si", "guest": "Ca", "share": 0.5, "nitrogen": 0}, "what": "one periodic stack of amorphous CaSiO₃ and GaN(0001), with two interfaces", "formula": "Ca24Ga120H18N120O81Si24", "method": "Quenched from the melt with the learned potential PET-MAD, and partly relaxed in r²SCAN with the channel's inner planes held. The barriers use this stack's line-up, HSE06 edges for the channel, and dielectric-dependent PBE0 edges for the vibrating glass. The channel is two mirrored halves, whose backs are capped with hydrogen and face each other across a gap.", "check_against_measurements": {"summary": "Barriers for holes were compared with 18 photoemission values from three groups, mostly of simple oxides on GaN. A change of insulator within one group's values was 0.63 eV off, against 1.03 eV for predicting no change, but among the metal oxides alone it was hardly better than predicting no change. Barriers for electrons failed the same check (1.6 eV off, no better than no change), and oxynitrides, the interface's own dipole and the other properties are unchecked.", "properties": {"barrier for holes": {"bar": "missed, with an error in a change of 0.63 eV, where 0.5 was allowed and predicting no change gives 1.03", "least_change_taken_as_resolved": "0.65 eV"}}, "failed": {"barrier for electrons": "an error in a change of 1.63 eV, against a bar of 0.50 and 1.60 for predicting no change"}}, "known_limit": "Against 12 measured cases on GaN and SiC, ten of this method's conduction edges were within about 0.8 eV, as often high as low. MgO's was about 3 eV too low, and that of an oxide of Al and Ti 1.5 eV too high. So a change in the barrier for electrons between insulators was no better than predicting none.", "caveats": ["By our own rule, a cell is partly crystallised if its cations' strongest Bragg peak is over half a perfect crystal's. Glassy ones have 0.15 to 0.4 of it, and some lie between.", "The hybrid's gaps of these glasses can miss those of real films by about 2 eV either way. Silica's is 9.9 eV against a measured 8.9 (Afanas'ev and Stesmans, 2000), and MgO's barriers on GaN are 2.3 eV for holes and 0.1 for electrons, against a measured 1.2 and 2.8 (Supardan and colleagues, 2019)."], "against_photoemission": "This very pair wasn't compared. In the check's SiO₂ on GaN, the barrier for holes is within 0.1 eV of the median of 2 series of measurements (whose values span 1.2 eV). This design may miss by another amount.", "quench_ps": 13.8, "partly_crystallised": false, "strongest_bragg_peak_of_the_cations": 0.127, "barriers_ev": {"electrons": 3.214, "holes": 0.974}, "r2scan_gap_at_one_k_point_ev": 1.885, "largest_force_left_ev_angstrom": 0.13, "structure_from_learned_potential": {"lattice_angstrom": [[9.567, 5.524, 0.0], [-9.567, 5.524, 0.0], [0.0, 0.0, 48.504]], "sites_fractional": [["Ga", 0.9972, 0.5018, 0.5827], ["Ga", 0.1664, 0.8337, 0.5776], ["Ga", 0.0018, 0.0008, 0.5781], ["Ga", 0.1663, 0.335, 0.5787], ["Ga", 0.3352, 0.6659, 0.5799], ["Ga", 0.3341, 0.1693, 0.5793], ["Ga", 0.4991, 0.5002, 0.5755], ["Ga", 0.6706, 0.8376, 0.5801], ["Ga", 0.497, 0.9975, 0.5772], ["Ga", 0.6621, 0.3291, 0.5772], ["Ga", 0.8335, 0.6693, 0.5765], ["Ga", 0.8305, 0.1668, 0.5771], ["N", 0.1667, 0.6647, 0.5669], ["N", 0.3312, 0.0016, 0.5651], ["N", 0.1673, 0.1689, 0.5661], ["N", 0.33, 0.4999, 0.5642], ["N", 0.5012, 0.8308, 0.5658], ["N", 0.4988, 0.3326, 0.5641], ["N", 0.667, 0.6707, 0.5653], ["N", 0.8359, 0.0017, 0.5652], ["N", 0.6636, 0.1643, 0.5643], ["N", 0.8312, 0.4987, 0.5661], ["N", 0.0005, 0.8347, 0.5638], ["N", 0.999, 0.3363, 0.5667], ["Ga", 0.1666, 0.6656, 0.526], ["Ga", 0.3328, 0.0004, 0.5249], ["Ga", 0.1671, 0.1672, 0.5253], ["Ga", 0.3322, 0.5002, 0.5246], ["Ga", 0.5001, 0.8321, 0.5254], ["Ga", 0.4996, 0.3327, 0.5244], ["Ga", 0.667, 0.668, 0.5248], ["Ga", 0.8336, 0.9997, 0.525], ["Ga", 0.6661, 0.1662, 0.5244], ["Ga", 0.8339, 0.4997, 0.5254], ["Ga", 0.0005, 0.8339, 0.5243], ["Ga", 0.0004, 0.3347, 0.5257], ["N", 0.0, 0.5, 0.5117], ["N", 0.1667, 0.8333, 0.5117], ["N", 0.0, 0.0, 0.5117], ["N", 0.1667, 0.3333, 0.5117], ["N", 0.3333, 0.6667, 0.5117], ["N", 0.3333, 0.1667, 0.5117], ["N", 0.5, 0.5, 0.5117], ["N", 0.6667, 0.8333, 0.5117], ["N", 0.5, 0.0, 0.5117], ["N", 0.6667, 0.3333, 0.5117], ["N", 0.8333, 0.6667, 0.5117], ["N", 0.8333, 0.1667, 0.5117], ["Ga", 0.0, 0.5, 0.4714], ["Ga", 0.1667, 0.8333, 0.4714], ["Ga", 0.0, 0.0, 0.4714], ["Ga", 0.1667, 0.3333, 0.4714], ["Ga", 0.3333, 0.6667, 0.4714], ["Ga", 0.3333, 0.1667, 0.4714], ["Ga", 0.5, 0.5, 0.4714], ["Ga", 0.6667, 0.8333, 0.4714], ["Ga", 0.5, 0.0, 0.4714], ["Ga", 0.6667, 0.3333, 0.4714], ["Ga", 0.8333, 0.6667, 0.4714], ["Ga", 0.8333, 0.1667, 0.4714], ["N", 0.1667, 0.6667, 0.4582], ["N", 0.3333, 1.0, 0.4582], ["N", 0.1667, 0.1667, 0.4582], ["N", 0.3333, 0.5, 0.4582], ["N", 0.5, 0.8333, 0.4582], ["N", 0.5, 0.3333, 0.4582], ["N", 0.6667, 0.6667, 0.4582], ["N", 0.8333, 1.0, 0.4582], ["N", 0.6667, 0.1667, 0.4582], ["N", 0.8333, 0.5, 0.4582], ["N", 0.0, 0.8333, 0.4582], ["N", 1.0, 0.3333, 0.4582], ["Ga", 0.1667, 0.6667, 0.4178], ["Ga", 0.3333, 1.0, 0.4178], ["Ga", 0.1667, 0.1667, 0.4178], ["Ga", 0.3333, 0.5, 0.4178], ["Ga", 0.5, 0.8333, 0.4178], ["Ga", 0.5, 0.3333, 0.4178], ["Ga", 0.6667, 0.6667, 0.4178], ["Ga", 0.8333, 1.0, 0.4178], ["Ga", 0.6667, 0.1667, 0.4178], ["Ga", 0.8333, 0.5, 0.4178], ["Ga", 0.0, 0.8333, 0.4178], ["Ga", 1.0, 0.3333, 0.4178], ["N", 0.0, 0.5, 0.4046], ["N", 0.1667, 0.8333, 0.4046], ["N", 0.0, 0.0, 0.4046], ["N", 0.1667, 0.3333, 0.4046], ["N", 0.3333, 0.6667, 0.4046], ["N", 0.3333, 0.1667, 0.4046], ["N", 0.5, 0.5, 0.4046], ["N", 0.6667, 0.8333, 0.4046], ["N", 0.5, 0.0, 0.4046], ["N", 0.6667, 0.3333, 0.4046], ["N", 0.8333, 0.6667, 0.4046], ["N", 0.8333, 0.1667, 0.4046], ["Ga", 0.0, 0.5, 0.3643], ["Ga", 0.1667, 0.8333, 0.3643], ["Ga", 0.0, 0.0, 0.3643], ["Ga", 0.1667, 0.3333, 0.3643], ["Ga", 0.3333, 0.6667, 0.3643], ["Ga", 0.3333, 0.1667, 0.3643], ["Ga", 0.5, 0.5, 0.3643], ["Ga", 0.6667, 0.8333, 0.3643], ["Ga", 0.5, 0.0, 0.3643], ["Ga", 0.6667, 0.3333, 0.3643], ["Ga", 0.8333, 0.6667, 0.3643], ["Ga", 0.8333, 0.1667, 0.3643], ["N", 0.1667, 0.6667, 0.3511], ["N", 0.3333, 1.0, 0.3511], ["N", 0.1667, 0.1667, 0.3511], ["N", 0.3333, 0.5, 0.3511], ["N", 0.5, 0.8333, 0.3511], ["N", 0.5, 0.3333, 0.3511], ["N", 0.6667, 0.6667, 0.3511], ["N", 0.8333, 1.0, 0.3511], ["N", 0.6667, 0.1667, 0.3511], ["N", 0.8333, 0.5, 0.3511], ["N", 0.0, 0.8333, 0.3511], ["N", 1.0, 0.3333, 0.3511], ["H", 0.3333, 1.0, 0.3301], ["H", 0.1667, 0.1667, 0.3301], ["H", 0.3333, 0.5, 0.3301], ["H", 0.5, 0.8333, 0.3301], ["H", 0.6667, 0.6667, 0.3301], ["H", 0.6667, 0.1667, 0.3301], ["H", 0.8333, 0.5, 0.3301], ["H", 0.0, 0.8333, 0.3301], ["H", 1.0, 0.3333, 0.3301], ["Ga", 0.0026, 0.5066, 0.0003], ["Ga", 0.1618, 0.8339, 0.9985], ["Ga", 0.0008, 0.9986, 0.0068], ["Ga", 0.1654, 0.3299, 0.9995], ["Ga", 0.3292, 0.6651, 0.9994], ["Ga", 0.3357, 0.1625, 0.9965], ["Ga", 0.4984, 0.4964, 0.0016], ["Ga", 0.662, 0.8274, 0.002], ["Ga", 0.4975, 0.9969, 0.0015], ["Ga", 0.6642, 0.3316, 0.0015], ["Ga", 0.8288, 0.6626, 0.9997], ["Ga", 0.83, 0.1627, 0.9995], ["N", 0.1671, 0.6699, 0.0135], ["N", 0.331, 0.997, 0.0131], ["N", 0.1693, 0.1648, 0.013], ["N", 0.3306, 0.4981, 0.0125], ["N", 0.4952, 0.8282, 0.0141], ["N", 0.4962, 0.3286, 0.0138], ["N", 0.6655, 0.6644, 0.0142], ["N", 0.8324, 0.9988, 0.0135], ["N", 0.6663, 0.1654, 0.0135], ["N", 0.8339, 0.4997, 0.0137], ["N", 0.9928, 0.8282, 0.0138], ["N", 0.997, 0.3324, 0.0116], ["Ga", 0.1674, 0.6677, 0.0534], ["Ga", 0.3327, 0.9999, 0.053], ["Ga", 0.1697, 0.1683, 0.0538], ["Ga", 0.3332, 0.5004, 0.0532], ["Ga", 0.4983, 0.8322, 0.0539], ["Ga", 0.499, 0.3319, 0.0536], ["Ga", 0.667, 0.6662, 0.054], ["Ga", 0.8322, 0.0001, 0.0544], ["Ga", 0.6665, 0.1667, 0.0537], ["Ga", 0.8338, 0.5001, 0.0537], ["Ga", 0.9994, 0.8308, 0.0543], ["Ga", 0.9996, 0.3335, 0.0529], ["N", 0.0, 0.5, 0.0667], ["N", 0.1667, 0.8333, 0.0667], ["N", 0.0, 0.0, 0.0667], ["N", 0.1667, 0.3333, 0.0667], ["N", 0.3333, 0.6667, 0.0667], ["N", 0.3333, 0.1667, 0.0667], ["N", 0.5, 0.5, 0.0667], ["N", 0.6667, 0.8333, 0.0667], ["N", 0.5, 0.0, 0.0667], ["N", 0.6667, 0.3333, 0.0667], ["N", 0.8333, 0.6667, 0.0667], ["N", 0.8333, 0.1667, 0.0667], ["Ga", 0.0, 0.5, 0.1071], ["Ga", 0.1667, 0.8333, 0.1071], ["Ga", 0.0, 0.0, 0.1071], ["Ga", 0.1667, 0.3333, 0.1071], ["Ga", 0.3333, 0.6667, 0.1071], ["Ga", 0.3333, 0.1667, 0.1071], ["Ga", 0.5, 0.5, 0.1071], ["Ga", 0.6667, 0.8333, 0.1071], ["Ga", 0.5, 0.0, 0.1071], ["Ga", 0.6667, 0.3333, 0.1071], ["Ga", 0.8333, 0.6667, 0.1071], ["Ga", 0.8333, 0.1667, 0.1071], ["N", 0.1667, 0.6667, 0.1203], ["N", 0.3333, 1.0, 0.1203], ["N", 0.1667, 0.1667, 0.1203], ["N", 0.3333, 0.5, 0.1203], ["N", 0.5, 0.8333, 0.1203], ["N", 0.5, 0.3333, 0.1203], ["N", 0.6667, 0.6667, 0.1203], ["N", 0.8333, 1.0, 0.1203], ["N", 0.6667, 0.1667, 0.1203], ["N", 0.8333, 0.5, 0.1203], ["N", 0.0, 0.8333, 0.1203], ["N", 1.0, 0.3333, 0.1203], ["Ga", 0.1667, 0.6667, 0.1606], ["Ga", 0.3333, 1.0, 0.1606], ["Ga", 0.1667, 0.1667, 0.1606], ["Ga", 0.3333, 0.5, 0.1606], ["Ga", 0.5, 0.8333, 0.1606], ["Ga", 0.5, 0.3333, 0.1606], ["Ga", 0.6667, 0.6667, 0.1606], ["Ga", 0.8333, 1.0, 0.1606], ["Ga", 0.6667, 0.1667, 0.1606], ["Ga", 0.8333, 0.5, 0.1606], ["Ga", 0.0, 0.8333, 0.1606], ["Ga", 1.0, 0.3333, 0.1606], ["N", 0.0, 0.5, 0.1738], ["N", 0.1667, 0.8333, 0.1738], ["N", 0.0, 0.0, 0.1738], ["N", 0.1667, 0.3333, 0.1738], ["N", 0.3333, 0.6667, 0.1738], ["N", 0.3333, 0.1667, 0.1738], ["N", 0.5, 0.5, 0.1738], ["N", 0.6667, 0.8333, 0.1738], ["N", 0.5, 0.0, 0.1738], ["N", 0.6667, 0.3333, 0.1738], ["N", 0.8333, 0.6667, 0.1738], ["N", 0.8333, 0.1667, 0.1738], ["Ga", 0.0, 0.5, 0.2142], ["Ga", 0.1667, 0.8333, 0.2142], ["Ga", 0.0, 0.0, 0.2142], ["Ga", 0.1667, 0.3333, 0.2142], ["Ga", 0.3333, 0.6667, 0.2142], ["Ga", 0.3333, 0.1667, 0.2142], ["Ga", 0.5, 0.5, 0.2142], ["Ga", 0.6667, 0.8333, 0.2142], ["Ga", 0.5, 0.0, 0.2142], ["Ga", 0.6667, 0.3333, 0.2142], ["Ga", 0.8333, 0.6667, 0.2142], ["Ga", 0.8333, 0.1667, 0.2142], ["N", 0.1667, 0.6667, 0.2274], ["N", 0.3333, 1.0, 0.2274], ["N", 0.1667, 0.1667, 0.2274], ["N", 0.3333, 0.5, 0.2274], ["N", 0.5, 0.8333, 0.2274], ["N", 0.5, 0.3333, 0.2274], ["N", 0.6667, 0.6667, 0.2274], ["N", 0.8333, 1.0, 0.2274], ["N", 0.6667, 0.1667, 0.2274], ["N", 0.8333, 0.5, 0.2274], ["N", 0.0, 0.8333, 0.2274], ["N", 1.0, 0.3333, 0.2274], ["H", 0.3333, 1.0, 0.2484], ["H", 0.1667, 0.1667, 0.2484], ["H", 0.3333, 0.5, 0.2484], ["H", 0.5, 0.8333, 0.2484], ["H", 0.6667, 0.6667, 0.2484], ["H", 0.6667, 0.1667, 0.2484], ["H", 0.8333, 0.5, 0.2484], ["H", 0.0, 0.8333, 0.2484], ["H", 1.0, 0.3333, 0.2484], ["O", 0.1847, 0.372, 0.7147], ["O", 0.9198, 0.964, 0.7048], ["Ca", 0.7857, 0.5037, 0.6408], ["O", 0.9496, 0.8753, 0.8005], ["Ca", 0.3839, 0.3367, 0.8226], ["Ca", 0.2202, 0.3892, 0.8735], ["O", 0.645, 0.9508, 0.9193], ["O", 0.1611, 0.2904, 0.8323], ["O", 0.3321, 0.6546, 0.7095], ["O", 0.0143, 0.98, 0.6163], ["Ca", 0.4663, 0.7301, 0.7936], ["Si", 0.8051, 0.8054, 0.8765], ["O", 0.3533, 0.1854, 0.6173], ["Ca", 0.8516, 0.3433, 0.9377], ["Si", 0.1833, 0.5116, 0.7035], ["O", 0.3662, 0.0711, 0.8988], ["Ca", 0.671, 0.4935, 0.8741], ["Si", 0.6524, 0.9779, 0.9513], ["O", 0.6344, 0.2877, 0.764], ["Ca", 0.3303, 0.9526, 0.9382], ["Si", 0.9063, 0.3971, 0.8809], ["Si", 0.3414, 0.4901, 0.626], ["Si", 0.7624, 0.0207, 0.6344], ["O", 0.8429, 0.9567, 0.8633], ["O", 0.3537, 0.1522, 0.9602], ["Si", 0.2735, 0.2966, 0.7225], ["O", 0.6386, 0.5267, 0.7489], ["O", 0.8887, 0.0784, 0.6568], ["O", 0.8112, 0.4738, 0.7274], ["Ca", 0.7755, 0.0619, 0.699], ["Ca", 0.9847, 0.3282, 0.6459], ["O", 0.147, 0.2947, 0.963], ["O", 0.0456, 0.4468, 0.8622], ["Si", 0.659, 0.49, 0.9516], ["O", 0.8129, 0.1571, 0.615], ["O", 0.3066, 0.6496, 0.9606], ["O", 0.6148, 0.5962, 0.6852], ["Ca", 0.0618, 0.0543, 0.8365], ["Si", 0.3726, 0.0763, 0.8657], ["O", 0.4914, 0.5245, 0.7927], ["O", 0.1882, 0.356, 0.6179], ["Ca", 0.6894, 0.9817, 0.8318], ["O", 0.9123, 0.5134, 0.9025], ["Ca", 0.0649, 0.0465, 0.6673], ["O", 0.8009, 0.6342, 0.9614], ["O", 0.3852, 0.3301, 0.6977], ["O", 0.1507, 0.5033, 0.6713], ["O", 0.4774, 0.9265, 0.8126], ["O", 0.0581, 0.5169, 0.72], ["O", 0.5363, 0.1514, 0.8555], ["O", 0.169, 0.1281, 0.7239], ["O", 0.2129, 0.7108, 0.8179], ["O", 0.6339, 0.7107, 0.8866], ["O", 0.47, 0.9683, 0.6136], ["Si", 0.4761, 0.9768, 0.6463], ["Si", 0.0127, 0.9882, 0.7323], ["Ca", 0.4968, 0.7376, 0.6696], ["O", 0.701, 0.8741, 0.618], ["Si", 0.5002, 0.6458, 0.8637], ["O", 0.6788, 0.3608, 0.9637], ["Si", 0.4627, 0.7598, 0.7307], ["O", 0.4598, 0.4828, 0.8601], ["Ca", 0.1406, 0.6833, 0.6512], ["O", 0.6371, 0.3069, 0.6153], ["O", 0.1123, 0.219, 0.91], ["O", 0.4769, 0.494, 0.6126], ["O", 0.1302, 0.8183, 0.6151], ["O", 0.9122, 0.5571, 0.6798], ["Ca", 0.0582, 0.7714, 0.7791], ["O", 0.4354, 0.8467, 0.7536], ["O", 0.8188, 0.7014, 0.855], ["Si", 0.7323, 0.4496, 0.7579], ["O", 0.2993, 0.9151, 0.8523], ["O", 0.8588, 0.2524, 0.8971], ["O", 0.5281, 0.5016, 0.9643], ["O", 0.61, 0.3801, 0.8268], ["Ca", 0.88, 0.0622, 0.906], ["O", 0.6515, 0.8397, 0.9647], ["Si", 0.4935, 0.5097, 0.76], ["O", 0.2735, 0.962, 0.7967], ["Si", 0.8729, 0.9579, 0.7879], ["O", 0.9992, 0.8245, 0.6593], ["O", 0.3386, 0.6335, 0.6184], ["O", 0.9438, 0.0299, 0.7577], ["Si", 0.6629, 0.2755, 0.8369], ["O", 0.9756, 0.4963, 0.6204], ["O", 0.627, 0.4608, 0.9195], ["Ca", 0.8409, 0.6995, 0.7046], ["O", 0.4826, 0.1212, 0.6557], ["O", 0.0178, 0.8478, 0.7378], ["O", 0.8932, 0.8406, 0.9048], ["O", 0.5889, 0.8515, 0.7099], ["O", 0.7348, 0.2081, 0.8187], ["O", 0.5593, 0.7365, 0.8364], ["Si", 0.4958, 0.2405, 0.6343], ["O", 0.1155, 0.4511, 0.9261], ["Ca", 0.505, 0.6675, 0.9286], ["Si", 0.9961, 0.8304, 0.626], ["Si", 0.1803, 0.3467, 0.9316], ["O", 0.6312, 0.993, 0.6558], ["O", 0.2915, 0.1503, 0.8531], ["O", 0.3783, 0.49, 0.6591], ["Si", 0.9044, 0.4506, 0.7041], ["O", 0.8554, 0.2967, 0.6921], ["O", 0.8426, 0.5581, 0.7803], ["O", 0.5431, 0.3732, 0.6555], ["O", 0.8511, 0.696, 0.6146], ["Ca", 0.9853, 0.3159, 0.8189], ["O", 0.1334, 0.844, 0.9627], ["O", 0.7817, 0.3766, 0.8597], ["Si", 0.4862, 0.4513, 0.6756], ["O", 0.3638, 0.8411, 0.662], ["O", 0.3691, 0.6438, 0.8789], ["O", 0.7963, 0.1258, 0.9612], ["Ca", 0.1945, 0.683, 0.8691], ["O", 0.3584, 0.3583, 0.751], ["O", 0.4773, 0.6383, 0.7479], ["O", 0.5194, 0.9875, 0.9638], ["O", 0.0226, 0.5416, 0.9622], ["O", 0.9059, 0.0866, 0.8085], ["O", 0.7068, 0.8508, 0.7885], ["Ca", 0.3934, 0.265, 0.9218], ["Si", 0.3145, 0.8784, 0.8189], ["Ca", 0.9759, 0.7219, 0.9287], ["O", 0.1895, 0.7175, 0.9196], ["Ca", 0.4993, 0.0637, 0.7748], ["O", 0.3405, 0.4382, 0.9218], ["Si", 0.1638, 0.6001, 0.9421], ["Ca", 0.7298, 0.6501, 0.8099]]}, "structure_after_r2scan": {"lattice_angstrom": [[9.567, 5.524, 0.0], [-9.567, 5.524, 0.0], [0.0, 0.0, 48.504]], "sites_fractional": [["Ga", 0.9972, 0.5006, 0.5823], ["Ga", 0.1665, 0.8331, 0.5775], ["Ga", 0.0019, 1.0, 0.5779], ["Ga", 0.1667, 0.3345, 0.5789], ["Ga", 0.3351, 0.6652, 0.5798], ["Ga", 0.3344, 0.1689, 0.5793], ["Ga", 0.4987, 0.5, 0.5755], ["Ga", 0.6707, 0.8375, 0.5801], ["Ga", 0.4972, 0.997, 0.5772], ["Ga", 0.6619, 0.3284, 0.5771], ["Ga", 0.8331, 0.6684, 0.5763], ["Ga", 0.8305, 0.1664, 0.5769], ["N", 0.1671, 0.6646, 0.5667], ["N", 0.3314, 0.0013, 0.5651], ["N", 0.1677, 0.1685, 0.5661], ["N", 0.3298, 0.4994, 0.5641], ["N", 0.5012, 0.8304, 0.5658], ["N", 0.4988, 0.3325, 0.5641], ["N", 0.6669, 0.6705, 0.5653], ["N", 0.8361, 0.0014, 0.5651], ["N", 0.6635, 0.1639, 0.5643], ["N", 0.831, 0.498, 0.5659], ["N", 0.0006, 0.8341, 0.5637], ["N", 0.9996, 0.3354, 0.5665], ["Ga", 0.1667, 0.6656, 0.5259], ["Ga", 0.3329, 0.0005, 0.525], ["Ga", 0.1672, 0.1673, 0.5254], ["Ga", 0.3321, 0.5001, 0.5246], ["Ga", 0.5001, 0.832, 0.5254], ["Ga", 0.4996, 0.3327, 0.5245], ["Ga", 0.6669, 0.6681, 0.5249], ["Ga", 0.8336, 0.9997, 0.525], ["Ga", 0.666, 0.1661, 0.5244], ["Ga", 0.8337, 0.4996, 0.5254], ["Ga", 0.0004, 0.8339, 0.5243], ["Ga", 0.0006, 0.3346, 0.5257], ["N", 0.0, 0.5, 0.5117], ["N", 0.1667, 0.8333, 0.5117], ["N", 0.0, 0.0, 0.5117], ["N", 0.1667, 0.3333, 0.5117], ["N", 0.3333, 0.6667, 0.5117], ["N", 0.3333, 0.1667, 0.5117], ["N", 0.5, 0.5, 0.5117], ["N", 0.6667, 0.8333, 0.5117], ["N", 0.5, 0.0, 0.5117], ["N", 0.6667, 0.3333, 0.5117], ["N", 0.8333, 0.6667, 0.5117], ["N", 0.8333, 0.1667, 0.5117], ["Ga", 0.0, 0.5, 0.4714], ["Ga", 0.1667, 0.8333, 0.4714], ["Ga", 0.0, 0.0, 0.4714], ["Ga", 0.1667, 0.3333, 0.4714], ["Ga", 0.3333, 0.6667, 0.4714], ["Ga", 0.3333, 0.1667, 0.4714], ["Ga", 0.5, 0.5, 0.4714], ["Ga", 0.6667, 0.8333, 0.4714], ["Ga", 0.5, 0.0, 0.4714], ["Ga", 0.6667, 0.3333, 0.4714], ["Ga", 0.8333, 0.6667, 0.4714], ["Ga", 0.8333, 0.1667, 0.4714], ["N", 0.1667, 0.6667, 0.4582], ["N", 0.3333, 1.0, 0.4582], ["N", 0.1667, 0.1667, 0.4582], ["N", 0.3333, 0.5, 0.4582], ["N", 0.5, 0.8333, 0.4582], ["N", 0.5, 0.3333, 0.4582], ["N", 0.6667, 0.6667, 0.4582], ["N", 0.8333, 1.0, 0.4582], ["N", 0.6667, 0.1667, 0.4582], ["N", 0.8333, 0.5, 0.4582], ["N", 0.0, 0.8333, 0.4582], ["N", 1.0, 0.3333, 0.4582], ["Ga", 0.1667, 0.6667, 0.4178], ["Ga", 0.3333, 1.0, 0.4178], ["Ga", 0.1667, 0.1667, 0.4178], ["Ga", 0.3333, 0.5, 0.4178], ["Ga", 0.5, 0.8333, 0.4178], ["Ga", 0.5, 0.3333, 0.4178], ["Ga", 0.6667, 0.6667, 0.4178], ["Ga", 0.8333, 1.0, 0.4178], ["Ga", 0.6667, 0.1667, 0.4178], ["Ga", 0.8333, 0.5, 0.4178], ["Ga", 0.0, 0.8333, 0.4178], ["Ga", 1.0, 0.3333, 0.4178], ["N", 0.0, 0.5, 0.4046], ["N", 0.1667, 0.8333, 0.4046], ["N", 0.0, 0.0, 0.4046], ["N", 0.1667, 0.3333, 0.4046], ["N", 0.3333, 0.6667, 0.4046], ["N", 0.3333, 0.1667, 0.4046], ["N", 0.5, 0.5, 0.4046], ["N", 0.6667, 0.8333, 0.4046], ["N", 0.5, 0.0, 0.4046], ["N", 0.6667, 0.3333, 0.4046], ["N", 0.8333, 0.6667, 0.4046], ["N", 0.8333, 0.1667, 0.4046], ["Ga", 0.0, 0.5, 0.3643], ["Ga", 0.1667, 0.8333, 0.3643], ["Ga", 0.0, 0.0, 0.3643], ["Ga", 0.1667, 0.3333, 0.3643], ["Ga", 0.3333, 0.6667, 0.3643], ["Ga", 0.3333, 0.1667, 0.3643], ["Ga", 0.5, 0.5, 0.3643], ["Ga", 0.6667, 0.8333, 0.3643], ["Ga", 0.5, 0.0, 0.3643], ["Ga", 0.6667, 0.3333, 0.3643], ["Ga", 0.8333, 0.6667, 0.3643], ["Ga", 0.8333, 0.1667, 0.3643], ["N", 0.1667, 0.6667, 0.3511], ["N", 0.3333, 1.0, 0.3511], ["N", 0.1667, 0.1667, 0.3511], ["N", 0.3333, 0.5, 0.3511], ["N", 0.5, 0.8333, 0.3511], ["N", 0.5, 0.3333, 0.3511], ["N", 0.6667, 0.6667, 0.3511], ["N", 0.8333, 1.0, 0.3511], ["N", 0.6667, 0.1667, 0.3511], ["N", 0.8333, 0.5, 0.3511], ["N", 0.0, 0.8333, 0.3511], ["N", 1.0, 0.3333, 0.3511], ["H", 0.3333, 1.0, 0.3301], ["H", 0.1667, 0.1667, 0.3301], ["H", 0.3333, 0.5, 0.3301], ["H", 0.5, 0.8333, 0.3301], ["H", 0.6667, 0.6667, 0.3301], ["H", 0.6667, 0.1667, 0.3301], ["H", 0.8333, 0.5, 0.3301], ["H", 0.0, 0.8333, 0.3301], ["H", 1.0, 0.3333, 0.3301], ["Ga", 0.0049, 0.5088, 0.9999], ["Ga", 0.1646, 0.8363, 0.9983], ["Ga", 0.0029, 0.0004, 0.0061], ["Ga", 0.1672, 0.3316, 0.9993], ["Ga", 0.3315, 0.6669, 0.9992], ["Ga", 0.3383, 0.1648, 0.9961], ["Ga", 0.5007, 0.4981, 0.0011], ["Ga", 0.6643, 0.8294, 0.0015], ["Ga", 0.4998, 0.9985, 0.001], ["Ga", 0.6663, 0.3335, 0.0012], ["Ga", 0.8314, 0.6649, 0.9997], ["Ga", 0.8322, 0.1648, 0.9993], ["N", 0.1694, 0.6716, 0.0134], ["N", 0.3339, 0.9992, 0.0129], ["N", 0.1714, 0.1666, 0.0128], ["N", 0.3329, 0.4997, 0.0124], ["N", 0.4977, 0.83, 0.0139], ["N", 0.4987, 0.3307, 0.0137], ["N", 0.6675, 0.6665, 0.014], ["N", 0.8345, 0.0006, 0.0134], ["N", 0.668, 0.1672, 0.0133], ["N", 0.8362, 0.5017, 0.0135], ["N", 0.9953, 0.8302, 0.0137], ["N", 0.999, 0.3344, 0.0116], ["Ga", 0.1676, 0.6679, 0.0532], ["Ga", 0.3332, 0.0002, 0.0527], ["Ga", 0.1699, 0.1684, 0.0535], ["Ga", 0.3335, 0.5006, 0.053], ["Ga", 0.4985, 0.8325, 0.0536], ["Ga", 0.4991, 0.3322, 0.0533], ["Ga", 0.6671, 0.6665, 0.0538], ["Ga", 0.8324, 0.0003, 0.0541], ["Ga", 0.6665, 0.1669, 0.0535], ["Ga", 0.834, 0.5003, 0.0535], ["Ga", 0.9994, 0.8311, 0.054], ["Ga", 0.9997, 0.3339, 0.0527], ["N", 0.0, 0.5, 0.0667], ["N", 0.1667, 0.8333, 0.0667], ["N", 0.0, 0.0, 0.0667], ["N", 0.1667, 0.3333, 0.0667], ["N", 0.3333, 0.6667, 0.0667], ["N", 0.3333, 0.1667, 0.0667], ["N", 0.5, 0.5, 0.0667], ["N", 0.6667, 0.8333, 0.0667], ["N", 0.5, 0.0, 0.0667], ["N", 0.6667, 0.3333, 0.0667], ["N", 0.8333, 0.6667, 0.0667], ["N", 0.8333, 0.1667, 0.0667], ["Ga", 0.0, 0.5, 0.1071], ["Ga", 0.1667, 0.8333, 0.1071], ["Ga", 0.0, 0.0, 0.1071], ["Ga", 0.1667, 0.3333, 0.1071], ["Ga", 0.3333, 0.6667, 0.1071], ["Ga", 0.3333, 0.1667, 0.1071], ["Ga", 0.5, 0.5, 0.1071], ["Ga", 0.6667, 0.8333, 0.1071], ["Ga", 0.5, 0.0, 0.1071], ["Ga", 0.6667, 0.3333, 0.1071], ["Ga", 0.8333, 0.6667, 0.1071], ["Ga", 0.8333, 0.1667, 0.1071], ["N", 0.1667, 0.6667, 0.1203], ["N", 0.3333, 1.0, 0.1203], ["N", 0.1667, 0.1667, 0.1203], ["N", 0.3333, 0.5, 0.1203], ["N", 0.5, 0.8333, 0.1203], ["N", 0.5, 0.3333, 0.1203], ["N", 0.6667, 0.6667, 0.1203], ["N", 0.8333, 1.0, 0.1203], ["N", 0.6667, 0.1667, 0.1203], ["N", 0.8333, 0.5, 0.1203], ["N", 0.0, 0.8333, 0.1203], ["N", 1.0, 0.3333, 0.1203], ["Ga", 0.1667, 0.6667, 0.1606], ["Ga", 0.3333, 1.0, 0.1606], ["Ga", 0.1667, 0.1667, 0.1606], ["Ga", 0.3333, 0.5, 0.1606], ["Ga", 0.5, 0.8333, 0.1606], ["Ga", 0.5, 0.3333, 0.1606], ["Ga", 0.6667, 0.6667, 0.1606], ["Ga", 0.8333, 1.0, 0.1606], ["Ga", 0.6667, 0.1667, 0.1606], ["Ga", 0.8333, 0.5, 0.1606], ["Ga", 0.0, 0.8333, 0.1606], ["Ga", 1.0, 0.3333, 0.1606], ["N", 0.0, 0.5, 0.1738], ["N", 0.1667, 0.8333, 0.1738], ["N", 0.0, 0.0, 0.1738], ["N", 0.1667, 0.3333, 0.1738], ["N", 0.3333, 0.6667, 0.1738], ["N", 0.3333, 0.1667, 0.1738], ["N", 0.5, 0.5, 0.1738], ["N", 0.6667, 0.8333, 0.1738], ["N", 0.5, 0.0, 0.1738], ["N", 0.6667, 0.3333, 0.1738], ["N", 0.8333, 0.6667, 0.1738], ["N", 0.8333, 0.1667, 0.1738], ["Ga", 0.0, 0.5, 0.2142], ["Ga", 0.1667, 0.8333, 0.2142], ["Ga", 0.0, 0.0, 0.2142], ["Ga", 0.1667, 0.3333, 0.2142], ["Ga", 0.3333, 0.6667, 0.2142], ["Ga", 0.3333, 0.1667, 0.2142], ["Ga", 0.5, 0.5, 0.2142], ["Ga", 0.6667, 0.8333, 0.2142], ["Ga", 0.5, 0.0, 0.2142], ["Ga", 0.6667, 0.3333, 0.2142], ["Ga", 0.8333, 0.6667, 0.2142], ["Ga", 0.8333, 0.1667, 0.2142], ["N", 0.1667, 0.6667, 0.2274], ["N", 0.3333, 1.0, 0.2274], ["N", 0.1667, 0.1667, 0.2274], ["N", 0.3333, 0.5, 0.2274], ["N", 0.5, 0.8333, 0.2274], ["N", 0.5, 0.3333, 0.2274], ["N", 0.6667, 0.6667, 0.2274], ["N", 0.8333, 1.0, 0.2274], ["N", 0.6667, 0.1667, 0.2274], ["N", 0.8333, 0.5, 0.2274], ["N", 0.0, 0.8333, 0.2274], ["N", 1.0, 0.3333, 0.2274], ["H", 0.3333, 1.0, 0.2484], ["H", 0.1667, 0.1667, 0.2484], ["H", 0.3333, 0.5, 0.2484], ["H", 0.5, 0.8333, 0.2484], ["H", 0.6667, 0.6667, 0.2484], ["H", 0.6667, 0.1667, 0.2484], ["H", 0.8333, 0.5, 0.2484], ["H", 0.0, 0.8333, 0.2484], ["H", 1.0, 0.3333, 0.2484], ["O", 0.1905, 0.3755, 0.7146], ["O", 0.9344, 0.9722, 0.7025], ["Ca", 0.7874, 0.5028, 0.6408], ["O", 0.9576, 0.8814, 0.7978], ["Ca", 0.3982, 0.3486, 0.8233], ["Ca", 0.2311, 0.3985, 0.8737], ["O", 0.652, 0.9571, 0.9188], ["O", 0.1736, 0.2999, 0.8324], ["O", 0.3364, 0.6569, 0.7088], ["O", 0.0136, 0.9777, 0.6159], ["Ca", 0.4697, 0.736, 0.7941], ["Si", 0.8224, 0.8173, 0.8749], ["O", 0.3534, 0.1855, 0.6173], ["Ca", 0.856, 0.3475, 0.9368], ["Si", 0.1877, 0.5134, 0.7031], ["O", 0.3766, 0.0808, 0.8978], ["Ca", 0.6894, 0.5072, 0.8739], ["Si", 0.6574, 0.9822, 0.9508], ["O", 0.6428, 0.2934, 0.7624], ["Ca", 0.3344, 0.9595, 0.9373], ["Si", 0.9193, 0.408, 0.8806], ["Si", 0.3415, 0.4904, 0.6264], ["Si", 0.7626, 0.0216, 0.6342], ["O", 0.8571, 0.9673, 0.8615], ["O", 0.3592, 0.1574, 0.9598], ["Si", 0.282, 0.3038, 0.7228], ["O", 0.6396, 0.5291, 0.7483], ["O", 0.89, 0.0796, 0.6563], ["O", 0.8127, 0.4795, 0.725], ["Ca", 0.7834, 0.0628, 0.6994], ["Ca", 0.9829, 0.3278, 0.6464], ["O", 0.1487, 0.2985, 0.9628], ["O", 0.0604, 0.4605, 0.8623], ["Si", 0.666, 0.496, 0.9514], ["O", 0.8128, 0.1578, 0.6147], ["O", 0.3112, 0.6538, 0.9606], ["O", 0.6254, 0.6046, 0.6831], ["Ca", 0.0754, 0.0632, 0.8342], ["Si", 0.3859, 0.0847, 0.8646], ["O", 0.5004, 0.5335, 0.7929], ["O", 0.1888, 0.3551, 0.6181], ["Ca", 0.7036, 0.992, 0.8296], ["O", 0.9212, 0.5214, 0.9025], ["Ca", 0.0704, 0.0517, 0.6647], ["O", 0.8076, 0.64, 0.9614], ["O", 0.3987, 0.3427, 0.6988], ["O", 0.1547, 0.5022, 0.6708], ["O", 0.4931, 0.9436, 0.8109], ["O", 0.0612, 0.5179, 0.7194], ["O", 0.5501, 0.1627, 0.855], ["O", 0.18, 0.1354, 0.7241], ["O", 0.2435, 0.7153, 0.818], ["O", 0.6528, 0.7229, 0.8858], ["O", 0.4715, 0.9695, 0.6136], ["Si", 0.4781, 0.9779, 0.6463], ["Si", 0.0232, 0.9947, 0.7306], ["Ca", 0.5019, 0.7402, 0.6699], ["O", 0.7012, 0.8748, 0.6179], ["Si", 0.5158, 0.6571, 0.8639], ["O", 0.6842, 0.3654, 0.9634], ["Si", 0.4648, 0.7632, 0.7306], ["O", 0.4741, 0.4933, 0.8606], ["Ca", 0.1469, 0.6811, 0.65], ["O", 0.6368, 0.3068, 0.6151], ["O", 0.1187, 0.2248, 0.9096], ["O", 0.4764, 0.4955, 0.6124], ["O", 0.1303, 0.8175, 0.6149], ["O", 0.9219, 0.5582, 0.6781], ["Ca", 0.0667, 0.7795, 0.7767], ["O", 0.4331, 0.8494, 0.7528], ["O", 0.8334, 0.7128, 0.8531], ["Si", 0.7374, 0.4556, 0.756], ["O", 0.3155, 0.9224, 0.8516], ["O", 0.8698, 0.2619, 0.8963], ["O", 0.5335, 0.5045, 0.964], ["O", 0.625, 0.3913, 0.8261], ["Ca", 0.8877, 0.0694, 0.9044], ["O", 0.6568, 0.8442, 0.9642], ["Si", 0.4976, 0.5158, 0.7601], ["O", 0.2755, 0.9571, 0.7961], ["Si", 0.8809, 0.9647, 0.7859], ["O", 0.9988, 0.8252, 0.659], ["O", 0.3352, 0.6318, 0.6183], ["O", 0.9442, 0.0302, 0.7549], ["Si", 0.6776, 0.2865, 0.8364], ["O", 0.9766, 0.495, 0.6197], ["O", 0.638, 0.4691, 0.9192], ["Ca", 0.8566, 0.7098, 0.7018], ["O", 0.4827, 0.1216, 0.6556], ["O", 0.0304, 0.8553, 0.7356], ["O", 0.9118, 0.8525, 0.903], ["O", 0.5927, 0.8543, 0.7099], ["O", 0.753, 0.2206, 0.8188], ["O", 0.5673, 0.7468, 0.8364], ["Si", 0.4963, 0.241, 0.6342], ["O", 0.1236, 0.4577, 0.9254], ["Ca", 0.5098, 0.6762, 0.9267], ["Si", 0.9955, 0.8281, 0.6259], ["Si", 0.1857, 0.3512, 0.9314], ["O", 0.633, 0.9951, 0.6557], ["O", 0.3029, 0.1538, 0.851], ["O", 0.3822, 0.492, 0.6592], ["Si", 0.909, 0.4526, 0.7031], ["O", 0.8599, 0.2979, 0.6914], ["O", 0.8517, 0.5675, 0.7775], ["O", 0.544, 0.3739, 0.6552], ["O", 0.8513, 0.6937, 0.6144], ["Ca", 0.9988, 0.3245, 0.8184], ["O", 0.1383, 0.8496, 0.9626], ["O", 0.7962, 0.3891, 0.8592], ["Si", 0.494, 0.4575, 0.6755], ["O", 0.3661, 0.8415, 0.6619], ["O", 0.3881, 0.6551, 0.8809], ["O", 0.7992, 0.1306, 0.9611], ["Ca", 0.2148, 0.6944, 0.8697], ["O", 0.361, 0.3642, 0.7519], ["O", 0.4792, 0.6427, 0.7481], ["O", 0.522, 0.9889, 0.9632], ["O", 0.0273, 0.5446, 0.9618], ["O", 0.922, 0.0971, 0.8061], ["O", 0.7142, 0.861, 0.7876], ["Ca", 0.4057, 0.2748, 0.9215], ["Si", 0.3291, 0.8842, 0.8183], ["Ca", 0.983, 0.7288, 0.9281], ["O", 0.197, 0.7239, 0.9197], ["Ca", 0.5001, 0.0682, 0.7728], ["O", 0.347, 0.4424, 0.9222], ["Si", 0.1694, 0.6046, 0.942], ["Ca", 0.7412, 0.6567, 0.8083]]}, "definitions": "The barrier for holes is the channel's valence edge less the insulator's, and that for electrons is the insulator's conduction edge less the channel's. By our own rule, the glass's valence edge passes over one filled level for every 20 anions, which in oxides usually puts it 0.2 to 0.7 eV under the highest, and with nitrogen can put it further. Its conduction edge passes over up to as many empty levels that are spread over fewer than ten atoms.", "run_times": ["r²SCAN and HSE06 on the channel's crystal (4 atoms): 11 s on 16 vCPUs (Intel Xeon).", "melt, quench and vibrations of the glass with PET-MAD, 6 runs (115 atoms): 2,171 to 2,565 s each on 4 vCPUs (AMD EPYC).", "r²SCAN relaxation of the glass in the DFT code, 6 runs (115 atoms): 167 to 772 s each on 16 vCPUs (AMD EPYC, Intel Xeon).", "levels of the glass in the DFT code, once with HSE06 and twice with dielectric-dependent PBE0, 6 runs (115 atoms): 275 to 864 s each on 16 vCPUs (AMD EPYC, Intel Xeon).", "melt and quench of the insulator on the channel with PET-MAD, 10 runs (297 atoms): 1,211 to 1,948 s each on 16 vCPUs (AMD EPYC).", "r²SCAN relaxation of the stack in the DFT code, 10 runs (387 atoms): 378 to 1,116 s each on 16 vCPUs (AMD EPYC, Intel Xeon)."]}